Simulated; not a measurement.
{"formula": "Am3O3S", "space_group": "R-3", "property": "orbital make-up of the electronic states", "method": {"name": "r²SCAN, with Löwdin's projections of the states", "program": "our DFT code", "known_error": "In our tests on 61 crystals, our DFT code and VASP agreed within 0.05 eV on a centre and 1 point on a share nine times in ten, but another choice of orbitals often changes a share by 10 to 60% of itself, and typically moves a centre by 0.1 eV, or by 0.3 for an early metal's d and 0.7 for a metal's p."}, "notes": ["Our DFT code projects the states on free atoms' orbitals, made orthogonal by Löwdin's method, and our own script averages over energy, so counts and shares are approximate.", "A shell's centre is the mean energy of the middle 80% of its filled states, over all its element's atoms, and its marks are the means around their 10% and 90% points. Its count includes its share of the bonds, so a formally empty shell has one too.", "What a shell has below the lowest energy that is counted, as in the 2s bands of N, O and F, is left out, so its count can be short.", "Energies are from the Fermi level, and states are counted down to −12 eV. A shell may have gaps between its marks, so its centre is a mean and needn't be a level. Weight in a distant band can pull a mark far out, and the centre too.", "In reality the 5f states of Am are much changed by spin–orbit coupling and by correlation, which are left out, so their figures are only a rough guide.", "Densities of states are of both spins, and are converged to about 5%, except beside narrow peaks and in dips. Those at the Fermi level are averaged over about 0.1 eV, so beside a steep edge they take in its tail.", "The rest of the states lies in shells that aren't named, such as most elements' outer s, or in no orbital, as between the atoms. Most metals' empty p shells aren't projected on, so their neighbours' counts and shares take in part of that weight.", "The d shell of Am is wide enough to take in part of the neighbours' states, so its weight in the filled states and at the Fermi level can be too high.", "The remaining notes are on the crystal's structure and ground state.", "Nearly all the compounds of Am from which the hull is built are copies of like elements' compounds, so a missing competing phase is likelier than usual.", "A partly filled 5f shell has several states in r²SCAN, and a calculation can end in one that is up to 0.1 eV per atom above the lowest, with another gap and another ranking of the magnetic orders. In our tests, r²SCAN's volumes for metals with moments on americium ran from 4 to 15% too large. In our tests against measurement, r²SCAN bound trivalent americium too weakly, by about 0.8 eV for each Am atom, and tetravalent by 0.4. So it can make americium divalent where it really isn't.", "The ground state's moments on americium are the spins alone, without the orbital moments that spin–orbit coupling brings. In trivalent americium, the usual kind, the orbital moment cancels the spin, so americium may really have no moment.", "DFT can miss strong correlation in the 5f bands of americium, so the real states at the Fermi level may be quite different.", "Without a U, r²SCAN can turn an insulating oxide or halide with moments into a metal.", "r²SCAN can give a metal moments that are too large, or that the real one lacks, and can choose the wrong order."], "caution": "The crystal's structure or ground state is in some doubt; see the notes after the results.", "structure": {"cell": {"a": 6.793, "c": 20.465}, "sites": [["Am", "18f", 0.0113, 0.3312, 0.2381], ["O", "18f", 0.0042, 0.3255, 0.1231], ["S", "6c", 0, 0, 0.3332]], "relaxed_in": "r²SCAN", "starting_structure": "a guess, made by putting other elements into another crystal's structure, with its cell estimated from like compounds, by learned potentials and a fit to DFT's volumes"}, "values": {"filled_shells": {"Am 6d": {"electrons_per_atom": 1.2, "centre_eV": -4.2, "lower_mark_eV": -5.5, "upper_mark_eV": -1.2}, "Am 5f": {"electrons_per_atom": 6.4, "centre_eV": -0.78, "lower_mark_eV": -2.1, "upper_mark_eV": -0.3}, "O 2p": {"electrons_per_atom": 4.7, "centre_eV": -4.46, "lower_mark_eV": -5.3, "upper_mark_eV": -3.2}, "S 3p": {"electrons_per_atom": 4.5, "centre_eV": -3.25, "lower_mark_eV": -4.7, "upper_mark_eV": -2.4}}, "states_at_the_fermi_level_per_eV_per_atom": 0.85, "mean_states_per_eV_per_atom_in_ranges_from_the_fermi_level": {"−1.5 to 0 eV": 1.81, "−0.3 to 0 eV": 1.14, "0 to 0.3 eV": 0.69, "0 to 1.5 eV": 0.29}, "shares_at_the_fermi_level_percent": {"Am 5f": 82, "O 2p": 7, "Am 6d": 6, "S 3p": 2, "the rest": 2}, "states_at_the_fermi_level_per_eV_per_atom_of_its_element": {"Am 6d": 0.12, "Am 5f": 1.63, "O 2p": 0.15, "S 3p": 0.14}}, "ground_state": {"method": "r²SCAN", "program": "our DFT code", "energy_above_hull_meV_per_atom": 39, "magnetic_order": "ferromagnetic"}, "notes_on_the_results": {"notes": ["Within 1.5 eV of the Fermi level the density of states, per eV and atom and averaged over about 0.1 eV, is highest (3.30) at −0.90 eV. It stays above half of that from −1.18 to −0.28 eV. Unaveraged, it is under 0.002, as in a gap or a very light band, from about +1.28 to +1.58 eV.", "The remaining notes are on the crystal's structure and ground state.", "Spin–orbit coupling takes the ground state's density of states at the Fermi level from 0.85 to 1.19 per eV per atom. So large a change may come from a sharp peak, and is then unreliable."]}, "run_times": {"this_property": ["Our DFT code, r²SCAN single point with density of states (14 atoms, 7×7×7 k-mesh, 12×12×12 k-mesh for the density of states, spin-polarised): 2.9 min on 16 vCPUs (Intel Xeon)."]}}